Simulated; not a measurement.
{"formula": "Cs4PuCl6", "space_group": "Cmce", "property": "electric field gradients and quadrupole couplings", "method": {"name": "r²SCAN+U (U = 1 eV on Pu)", "program": "dft", "known_error": "In our tests on 74 crystals, none a known magnet or with a U, 83 quadrupole couplings lay typically 10% from the measured ones, but small ones can be far off, and in four salts with nearly degenerate d orbitals Fe's Mössbauer splittings were mostly 1.6 to 3 times too large."}, "notes": ["The gradients are for atoms at rest. Vzz is the tensor's principal value of largest size. A coupling is the size of eQVzz/h, for the isotope's tabulated quadrupole moment Q (Stone, IAEA, INDC(NDS)-0833, 2021). A site's number counts its element's sites in the structure's order.", "Spin–orbit coupling is left out, which can move the gradients at and beside Pu. In our tests it moved some heavy elements' by next to nothing, and Bi's in Bi₂Se₃ by over half.", "The gradients are those of the magnetic state, whose order, uneven filling of the orbitals or slight distortion can give a site a gradient or an asymmetry that the structure's symmetry forbids. Where it makes a site's atoms differ, the largest is given. An NQR line leaves out the hyperfine field of that order, which would split it.", "The remaining notes are on the crystal's structure and ground state.", "In our tests, r²SCAN+U put plutonium's dihalides, Pu₂Cl₅ and Pu₂Br₅ 40 to 110 meV per atom below mixtures of the metal and the trihalide. That is doubtful, since a study of the phase diagram of Pu and PuCl₃ found no lower chloride (Los Alamos report LADC-5728).", "The ground state's two gaps alone don't show whether spin–orbit coupling has inverted the bands.", "With spin–orbit coupling a gap in r²SCAN+U is usually too narrow, unless the bands are inverted, so it needn't be nearer the real one than the gap without.", "r²SCAN+U can choose the wrong magnetic order, or give one to a crystal that really has none."], "caution": "The crystal's structure or ground state is in some doubt; see the notes after the results.", "values": {"sites": {"Cs1": {"Vzz_1e21_V_per_m2": -4.45, "asymmetry": 0.25, "isotope": "133Cs", "quadrupole_coupling_size_MHz": 0.369, "highest_NQR_line_MHz": 0.079}, "Cs2": {"Vzz_1e21_V_per_m2": 7.36, "asymmetry": 0.65, "isotope": "133Cs", "quadrupole_coupling_size_MHz": 0.611, "highest_NQR_line_MHz": 0.125}, "Pu": {"Vzz_1e21_V_per_m2": null}, "Cl1": {"Vzz_1e21_V_per_m2": 1.66, "asymmetry": 0.27, "Vzz_axis": "at 13° to its shortest bond (to Pu)", "isotope": "35Cl", "quadrupole_coupling_size_MHz": 3.29, "highest_NQR_line_MHz": 1.66}, "Cl2": {"Vzz_1e21_V_per_m2": 1.4, "asymmetry": 0.35, "Vzz_axis": "towards a neighbouring Pu", "isotope": "35Cl", "quadrupole_coupling_size_MHz": 2.77, "highest_NQR_line_MHz": 1.41}}}, "structure": {"cell": {"a": 13.877, "b": 12.783, "c": 9.57}, "sites": [["Cs", "8e", 0.25, 0.1142, 0.25], ["Cs", "8f", 0, 0.1794, 0.6159], ["Pu", "4a", 0, 0, 0], ["Cl", "8f", 0, 0.0791, 0.2827], ["Cl", "16g", 0.1486, 0.1439, 0.9147]], "relaxed_in": "r²SCAN+U (U = 1 eV on Pu)", "starting_structure": "a calculated one from the Alexandria database"}, "ground_state": {"method": "r²SCAN+U", "program": "dft", "energy_above_hull_meV_per_atom": 5, "magnetic_order": "ferromagnetic", "kind_of_order_is_decided_in_this_method": false}, "notes_on_the_results": {"notes": ["In 10²¹ V/m², Vzz comes out as +4.42 (asymmetry 0.78) at Pu. That isn't given as a value, since the f shell may be partly filled, and this calculation can't be relied on for which of its orbitals are filled.", "By Löwdin's projections, Cl1's p orbital along the axis of Vzz holds 1.80 electrons, and the two across it 1.82 each on average; Cl2's p orbital along the axis of Vzz holds 1.81 electrons, and the two across it 1.83 each on average. These counts move charge from anions to cations, so they compare only between sites with like neighbours, and to about 0.03 electron. In our tests an imbalance of under 0.2 electron followed the gradient poorly.", "The remaining notes are on the crystal's structure and ground state.", "The crystal's relaxation moved far from the starting structure.", "The crystal's relaxation began in space group P4/mnc with 22 atoms in the primitive cell, and didn't keep that symmetry.", "The lowest calculated mixture of competing phases rests on the fitted energy of Pu, with which that metal's compounds can be off by 1 eV for each of its atoms. Alloys and other metal-rich compounds of Pu are left out in r²SCAN+U, and one of them might lower the mixture.", "The ground state's moments on plutonium are the spins alone, without the orbital moments that spin–orbit coupling brings. The real moments on plutonium, and their order, may be quite different, or they may vanish.", "The magnetic order is undecided, since the lowest states are too close to rank with confidence.", "The gap depends on the order: in r²SCAN+U and on the same k-points, another state, with opposed spins and no net moment, has a gap that is 0.06 eV wider.", "The electrons with a U may settle in several states, and this is the lowest that a search found in this cell. An order of f orbitals can distort a crystal far more here than it really does."]}, "run_times": {"this_property": ["r²SCAN+U single point with electric field gradients (22 atoms, 64 k-points, spin-polarised): 88 s on 16 vCPUs (Intel Xeon).", "r²SCAN+U single point (22 atoms, 64 k-points, spin-polarised): 96 s on 16 vCPUs (AMD EPYC).", "Together these used 49 vCPU-minutes."]}}